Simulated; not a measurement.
{"formula": "SrCaHf2O6", "space_group": "Pmc2_1", "property": "large polarons", "method": {"name": "r²SCAN, by Fröhlich's model and Feynman's solution of it, from the band masses, the Born charges and the vibrations at Γ", "program": "dft", "known_error": "In our tests on six simple semiconductors and halides, the electrons' coupling lay within 20% of the value that follows from measurements in five (listed by Devreese, arXiv:cond-mat/0004497) and was half of it in CuCl (whose measured phonon we took from memory), and holes, edges of d or f bands and compounds of Pb, Bi or Po weren't tested."}, "notes": ["Spin–orbit coupling is left out. Where an edge is made of the levels of Hf, other than s levels, it can change that carrier's mass severalfold, and the other values change with the mass.", "Masses are in electron masses, at the polar phonons' energy from each band edge, and α is the Fröhlich coupling. The model leaves out short-range forces, which can trap a carrier whatever its α.", "Here k is in the reciprocal vectors of the cell that is given.", "The remaining notes are on the crystal's structure and ground state.", "The gap in r²SCAN is typically 20 to 30% too narrow, by our tests."], "structure": {"cell": {"a": 8.074, "b": 5.661, "c": 5.77}, "sites": [["Sr", "2a", 0, 0.2396, 0], ["Ca", "2b", 0.5, 0.2573, 0.0815], ["Hf", "4c", 0.2549, 0.2489, 0.5367], ["O", "2a", 0, 0.3242, 0.5529], ["O", "2b", 0.5, 0.1512, 0.4994], ["O", "4c", 0.2118, 0.0429, 0.244], ["O", "4c", 0.3031, 0.4548, 0.8301]], "relaxed_in": "r²SCAN", "starting_structure": "a calculated one from the Alexandria database"}, "values": {"electron_frohlich_coupling": 2.67, "electron_polaron_binding_meV": 198, "electron_polaron_mass_m_e": 1.5, "hole_frohlich_coupling": 4.96, "hole_polaron_binding_meV": 383, "hole_polaron_mass_m_e": null, "mean_longitudinal_polar_phonon_meV": 71}, "ground_state": {"method": "r²SCAN", "program": "dft", "energy_above_hull_meV_per_atom": 10, "magnetic_order": "none"}, "notes_on_the_results": {"notes": ["ε∞ is 4.08 and ε₀ is 29.0, and 1/ε∞ − 1/ε₀, as a mean over directions, is 0.210. The longitudinal polar modes that screen most lie between 50 and 88 meV.", "Electrons, at Γ: the conductivity mass is 0.87, and α uses ⟨√m⟩² = 0.82. Summed over the polar modes, α is 2.67, and with a mean phonon of 72 meV the length √(ħ/2mω) is 8.0 Å. The polaron is bound by 198 meV, and its mass is 1.5.", "Holes, at Γ: the conductivity mass is 3.8, and α uses ⟨√m⟩² = 2.9, over 2 bands. Summed over the polar modes, α is 4.96, and with a mean phonon of 72 meV the length √(ħ/2mω) is 4.3 Å. The polaron is bound by 383 meV, and its mass is 18. With the band's anisotropy, the coupling adds to the polaron's mass, to first order, as α = 5.77 would in a round band. The bands' mixing, which is left out, would make the polaron heavier. By direction and band, the masses run from about 0.42 to 9.5 or more, so one mass stands for them only roughly. The polaron's mass counts as no value, since at so strong a coupling it rises steeply with any error in α, and the carrier may trap itself. Many carriers would lie further from the edge than the band was followed, so the conductivity mass and the polaron's mass are rough. Another valley at a point near k = (0.17, 0.49, 0.33), 0.06 eV further from the gap, is left out.", "Each band within 0.12 eV of an edge is calculated out to 0.4 Å⁻¹ from it, and interpolated smoothly between the calculated directions. The conductivity mass is from the carriers' mean squared speed in those bands, by Boltzmann's weights. Their kT is set to two fifths of the phonons' energy, so that a parabolic band's current would be carried at that energy.", "For the coupling and the range of masses, a band is taken as a parabola in each direction, which understates α and the polaron's mass where it flattens further out. Where it doesn't reach the phonons' energy, the parabola is fitted where it comes nearest to that, and is rough. In the coupling, a split-off band counts by its Boltzmann factor at 300 K, or is left out if it's over 0.04 eV away and flat in some direction. A polaron's mass is the conductivity mass times the factor that Feynman's whole solution gives for the ellipsoid that best fits its band."]}, "run_times": {"this_property": ["r²SCAN DFPT Γ-point phonons, permittivity and Born charges with their ground state (20 atoms, 36 k-points, further k-points of its own for the field's response): 96 s on 16 vCPUs (Intel Xeon).", "r²SCAN single point with band energies (20 atoms, 36 k-points, bands at 56 k-points): 29 s on 16 vCPUs (Intel Xeon).", "r²SCAN single point with band energies, 3 runs (20 atoms, 36 k-points): from 33 s (bands at 10 k-points) to 45 s (bands at 15 k-points) on 4 vCPUs (Intel Xeon), summing to 1.9 min.", "Together these used 41 vCPU-minutes."]}}